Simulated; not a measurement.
{"film": "amorphous In–Ga–Zn oxide (In:Ga:Zn = 1:2:1)", "defect": "one H in an oxygen vacancy", "method": "Plane-wave PAW DFT in VASP 6.6.1, with the potentials In_d, Ga_d_GW, Zn, O and H, at 450 eV, in a periodic amorphous cell of about 72 metal atoms, made self-consistent at the one k-point (¼, ¼, ¼). Each run begins with a rough one in PBEsol, which in a charged cell gives a BRMIX warning, as it starts from neutral atoms. Every run is a single point at a structure that r²SCAN relaxed in our DFT code, in a cell that a learned potential had quenched. A defect's structure is a minimum from a search about one site. It needn't be the lowest there, nor its charge the stable one. The cell has one defect for about 100 O, and a uniform background cancels any charge. Its O are matched to the perfect film's by the least movement, which also names any vacant site, and a distance from the defect is from the nearest of that site and its H. r²SCAN and LAK are meta-GGAs, and HSE06 is a screened hybrid. A quadrupole coupling, as NMR sees it, is C_Q = eQV_zz/h, where V_zz is the largest principal value in size of the electric field gradient at the nucleus, with the atoms at rest and no spin. η is that tensor's asymmetry, from 0 to 1, and near 1 the sign of C_Q means little. Q is 2.85783 for ²H, −25.58 for ¹⁷O, 772 for ¹¹⁵In, 107 for ⁷¹Ga and 122 for ⁶⁷Zn, in mb (Pyykkö, Mol. Phys. 116, 1328, 2018), the last good to 8%. The cores are frozen, so their polarisation is left out. The atoms described are any H, any hydroxyl's O, the nearest metal to any H on metal and, where electrons are trapped, the nearby metal or pair of metals whose spheres gain most s electrons in r²SCAN. Beside an H, those must also match the metals that hold the electrons in our DFT code. If that leaves no O or no metal, the most changed one is added, which is that within 4 Å whose 1s level the defect moves most, up or down. In, Ga and Zn count as bonded to O within 2.65, 2.35 and 2.5 Å, and to H within 2.45, 2.2 and 2.25, and H to O within 1.3.", "film's_making": "The film is modelled by 8 cubic, periodic and stoichiometric cells of 171 atoms, with no surface and no hydrogen of their own. A learned potential cooled each from a melt, at 10 K/ps from 1,900 to 700 K, at no pressure. r²SCAN relaxed the cells to zero pressure, though a cube keeps a shear stress of about 1 GPa, and aged them: it put a vacancy (neutral, and +2) or a proton at each O, or a hydride beside each metal atom, relaxed, undid that and relaxed again, and kept any form that was over 0.04 eV lower with no O–O or metal–metal bond. A wider search can still find lower ones. A sputtered or ALD film isn't made so, and its structure may differ.", "known_errors": "Against PySCF's r²SCAN with all electrons in 11 small molecules, the gradients at In, Ga and Zn were on average 10 to 12% too small with the usual potentials, and 2 to 4% with semicore ones, which free the next s and p shells. With either they were about 4% too small at O, and 3% too large at H. In four cells of amorphous InGaZnO₄, semicore potentials raised In's by 10%, Ga's by 9% and Zn's by 4%. No value here is corrected for that. In five defects' cells with the usual potentials, a cutoff of 600 eV or four k-points moved an element's in r²SCAN by under 1% on average. No larger cell was tried, and no second code has repeated a film.", "lab_check": "Against seven measured couplings of Zn, Ga and O in crystalline oxides and hydroxides, r²SCAN's median miss was 20%, which misses our bar of 15%, LAK's 20% and HSE06's 18%. r²SCAN's were 20 to 26% too small at three Ga, 43% at the one Zn, and up to 17% too large at three O. With semicore potentials, which we tried afterwards, its median miss was 18%. We found none at In or H, or in a film.", "series": "Quadrupole couplings: single H atoms in oxygen vacancies in amorphous In–Ga–Zn oxide (In:Ga:Zn = 1:2:1)", "cell": {"name": "cell 3, site 150", "atoms_with_no_defect": "In18 Ga36 Zn18 O99", "side_Å": 12.83, "film's_density_g/cm³": 5.66}, "charge": "+1", "hydrogen_is": "H on metal", "metals_about_the_vacant_site_in_the_perfect_film": "InGa2Zn", "atoms_within_4_Å_of_the_defect_or_described_below,_by_their_numbers_in_this_cell,_xyz_in_Å": "the vacant site: -0.21 0.03 -0.11; H 170: 0.00 0.00 0.00; Zn 71: 1.21 -0.98 -0.77; In 17: 0.35 1.69 0.90; Ga 53: -1.88 -1.32 0.90; O 120: -1.25 2.15 -0.65; O 148: 1.47 -2.12 0.78; O 95: 1.19 0.31 2.41; O 152: -1.37 -2.45 -0.49; O 158: -2.99 0.10 0.55; Ga 19: -0.95 1.56 -2.43; Ga 21: 0.85 -1.51 2.44; O 91: 2.82 0.08 -1.01; O 100: -1.00 -1.51 2.46; O 136: -1.88 -0.05 -2.69; O 166: 0.82 -1.71 -2.55; O 150: 1.30 2.97 -0.54; O 147: 0.79 1.37 -2.95; O 98: -1.27 2.44 2.05; Zn 66: 2.35 1.79 -1.71; Zn 70: -2.87 2.09 0.60; In 9: -1.22 -2.16 -2.58", "about_this_form": ["A wider search in r²SCAN has since found a lower form at this site and charge.", "The film doesn't go back once this defect is undone, so its changes include a lasting rearrangement."], "nuclei": [{"nucleus": "²H of atom 170", "is": "an H on metal", "neighbours_(and_how_many_O_each_metal_has)": "Zn at 1.74 Å (3 O), In at 1.94 Å (5 O); nearest O at 2.57 and 2.69 Å", "C_Q_MHz": {"r²SCAN": 0.044, "LAK": 0.045, "HSE06": 0.046}, "η": {"r²SCAN": 0.51, "LAK": 0.51, "HSE06": 0.53}}, {"nucleus": "¹⁷O of atom 158", "is": "the most changed O within 4 Å", "neighbours_(and_how_many_O_each_metal_has)": "Ga at 1.83 Å (4 O), Ga at 1.85 Å (4 O), Zn at 1.99 Å (5 O)", "from_the_defect_Å": 2.86, "in_the_perfect_film": "Ga at 1.84 Å (5 O), Ga at 1.86 Å (5 O), Zn at 1.98 Å (5 O)", "moved_from_there_Å": 0.08, "in_the_perfect_film_in_r²SCAN": {"C_Q_MHz": 5.04, "η": 0.06}, "C_Q_MHz": {"r²SCAN": 5.62, "LAK": 5.31, "HSE06": 5.81}, "η": {"r²SCAN": 0.25, "LAK": 0.26, "HSE06": 0.25}}, {"nucleus": "⁶⁷Zn of atom 71", "is": "the nearest metal to an H on metal", "neighbours": "O at 1.94, 1.94 and 1.96 Å; H at 1.74 Å; nearest metal Zn at 3.14 Å", "from_the_defect_Å": 1.74, "in_the_perfect_film": "O at 1.93, 1.94, 1.95 and 2.03 Å; nearest metal Ga at 3.10 Å", "moved_from_there_Å": 0.17, "in_the_perfect_film_in_r²SCAN": {"C_Q_MHz": 18.4, "η": 0.43}, "C_Q_MHz": {"r²SCAN": 17.9, "LAK": 17.7, "HSE06": 17.8}, "η": {"r²SCAN": 0.46, "LAK": 0.47, "HSE06": 0.47}}], "other_atoms_within_4_Å": {"columns": "the atom (and its neighbours), its distance from the defect in Å, C_Q in MHz in the perfect film in r²SCAN, the same here in r²SCAN, LAK and HSE06, and η here in r²SCAN", "rows": ["In 17 (5 O and 1 H, was 5 O) 1.94 -111 -94 -92 -100 0.96", "Ga 53 (4 O, was 5 O) 2.37 18.0 23.8 24.2 24.6 0.44", "O 120 (In2GaZn, was InGaZn) 2.42 4.58 -2.69 -2.60 -2.71 0.66", "O 148 (InGaZn) 2.69 4.64 4.79 4.38 5.01 0.58", "O 95 (InGa2) 2.71 5.58 5.61 5.18 5.86 0.36", "O 152 (InGa2) 2.76 4.97 5.41 5.09 5.62 0.34", "Ga 19 (4 O) 2.87 21.4 17.9 17.9 18.6 0.42", "Ga 21 (4 O) 2.99 12.5 13.1 13.0 13.2 0.81", "O 91 (Zn3) 3.00 3.33 3.29 3.04 3.43 0.34", "O 100 (InGa2) 3.06 5.52 5.78 5.37 6.02 0.28", "O 136 (InGa2) 3.08 5.25 5.65 5.24 5.92 0.19", "O 166 (InGaZn2) 3.17 2.32 2.49 2.26 2.65 0.32", "O 150 (In2Zn2) 3.28 -2.45 -2.44 -2.41 -2.51 0.59", "O 147 (GaZn2) 3.29 4.38 4.42 4.13 4.56 0.64", "O 98 (InGaZn2) 3.40 3.57 3.34 3.12 3.52 0.07", "Zn 66 (4 O) 3.41 15.7 15.6 16.1 16.0 0.92", "Zn 70 (5 O) 3.44 23.1 -16.0 -16.4 -16.7 0.97", "In 9 (5 O) 3.45 288 266 262 279 0.89"]}, "run_times": ["r²SCAN ground state, with core levels and field gradients, in VASP, 2 runs (171 atoms): 652 to 829 s each on 16 vCPUs (AMD EPYC, Intel Xeon).", "LAK ground state, with core levels and field gradients, in VASP (171 atoms): 909 s on 16 vCPUs (AMD EPYC).", "HSE06 ground state, with core levels and field gradients, in VASP (171 atoms): 2,124 s on 16 vCPUs (Intel Xeon)."]}